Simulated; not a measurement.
{"formula": "C12H12Br2CdN2O2", "space_group": "P-1", "property": "point defect", "of": {"defect": "O vacancy"}, "method": {"name": "r²SCAN+rVV10 supercell at one k-point, searched from several starting structures in PBEsol, corrected for its size, and set against HSE06's band edges", "program": "VASP 6.6.1, with our DFT code for the band edges and the permittivity, and pydefect 0.10.1 for the correction", "known_error": "Seven anion vacancies' levels were 0.6 eV from measured ones on average; formation energies were 0.5 eV off for Schottky and Frenkel pairs, nearly all in halides, and a like calculation of neutral oxygen vacancies was 0.8 eV off."}, "notes": ["Charges from +2 to −2 were calculated, in a supercell of 124 atoms whose images lie 10.7 Å apart. There, at one mean-value k-point, away from Γ, VASP relaxed 13 defect structures with PBEsol, and then, with r²SCAN+rVV10, the best at each charge that the defect held. A relaxation stops, often at its first step in the second functional, once it is predicted to gain under 4 meV more in the first or 8 meV in the second, and that gain is counted. One that runs out of steps may have up to 50 meV left. The size correction (after Kumagai and Oba) uses a static permittivity of 4.1 to 5.9 by axis.", "The remaining notes are on the crystal's structure and ground state.", "The gap in r²SCAN+rVV10 is typically 20 to 30% too narrow, by our tests."], "caution": "Some of these results are doubtful; see the notes after them.", "values": {"host_band_gap_eV": 3.48, "stable_charges": [0], "transition_levels": [], "formation_energy_with_fermi_level_at_valence_band_top_eV": {"0": 0.23}, "formation_energy_with_fermi_level_in_mid_gap_eV": 0.23, "growth_for_these_energies": {"chemical_potentials_from_elements_at_0_K_eV": {"O": -2.56}, "in_equilibrium_with": ["the phases into which the crystal would decompose, in its place", "elemental C", "solid CH₄ from the Materials Project", "solid H₂O from the Materials Project", "solid Cd(NH₃)₂Br₂ (structure by analogy)", "solid NH₄Br from the Materials Project", "solid Cd(OH)Br from our own calculations"]}}, "structure": {"cell": {"a": 4.011, "b": 7.966, "c": 9.972, "alpha": 83.56, "beta": 83.28, "gamma": 84.32}, "sites": [["N", "2i", 0.0224, 0.2136, 0.7972], ["H", "2i", 0.0359, 0.6003, 0.0653], ["H", "2i", 0.0717, 0.909, 0.6873], ["H", "2i", 0.1689, 0.4154, 0.332], ["H", "2i", 0.1951, 0.5907, 0.7535], ["H", "2i", 0.3896, 0.6125, 0.1505], ["H", "2i", 0.3374, 0.7063, 0.5263], ["Cd", "1a", 0, 0, 0], ["C", "2i", 0.0242, 0.508, 0.7216], ["C", "2i", 0.1151, 0.6182, 0.1634], ["C", "2i", 0.1921, 0.2382, 0.6802], ["C", "2i", 0.264, 0.9472, 0.6072], ["C", "2i", 0.3555, 0.1132, 0.5914], ["C", "2i", 0.409, 0.8349, 0.5164], ["O", "2i", 0.2161, 0.4004, 0.6263], ["Br", "2i", 0.4208, 0.188, 0.1024]], "relaxed_in": "r²SCAN+rVV10", "starting_structure": "a measured one from the Crystallography Open Database"}, "ground_state": {"method": "r²SCAN+rVV10", "program": "our DFT code", "energy_above_hull_meV_per_atom": 217, "magnetic_order": "none"}, "notes_on_the_results": {"notes": ["Aligned by the mean electrostatic potential, HSE06's valence-band top lies 0.39 eV below r²SCAN+rVV10's, and its conduction-band bottom 0.34 eV above r²SCAN+rVV10's, whose gap is 2.74 eV with the supercell's settings. Unless it is said below, a deep level stays put while those edges move, so its depth changes by that edge's shift.", "The defect is neutral at every Fermi level, with no level in the gap.", "At a charge of 0, one H atom nearby moves 1.3 Å towards the site, and then has 1 C at 1.09 Å, while one other H atom moves 1.2 Å towards the site, and two C have formed a bond of 1.50 Å.", "By these energies the crystal can't form from Br₂, H₂, N₂ and O₂ at 1000 K and 1 bar (−1.08 eV for Br, −0.71 eV for H, −1.03 eV for N and −1.10 eV for O), so, of the growths that its competing phases allow, the one that needs the least of those gases is taken, whether or not it is the best. These energies put the crystal 217 meV per atom above its competing phases of other formulas, so it is taken as level with them, which narrows the chemical potentials' range or fixes them.", "No growth is in equilibrium with so unstable a crystal. Its own atoms' chemical potentials are on average 0.22 eV higher than those that are used, and one element's may be many times that, which would shift the formation energies, but not the levels.", "Only the nearest neighbours are listed, so longer bonds may be left out. HSE06 often makes so wide a gap too narrow, by a few tenths of an eV or, in the widest, by over 2 eV, so levels may lie further from one edge or both than is given, and one just inside the true gap may be missed. The edges' error also passes into the formation energies of charged states, and of those with a shallow or localised carrier."]}, "run_times": {"this_property": ["Our DFT code, r²SCAN single point, 2 runs (31 atoms): 7 s (36 k-points) and 19 s (144 k-points) on 16 vCPUs (AMD EPYC).", "Our DFT code, r²SCAN single point with band energies, 3 runs (31 atoms, 36 k-points): from 6 s (bands at 15 k-points) to 15 s (bands at 114 k-points) on 16 vCPUs (AMD EPYC), summing to 30 s.", "Our DFT code, HSE06 single point with band energies (31 atoms, 36 k-points, bands at 2 k-points): 3.4 min on 16 vCPUs (AMD EPYC).", "Our DFT code, r²SCAN single point with band energies (31 atoms, 64 k-points, bands at 4 k-points): 8 s on 16 vCPUs (AMD EPYC).", "Our DFT code, r²SCAN DFPT Γ-point phonons, permittivity and Born charges with their ground state (31 atoms, 56 k-points, further k-points of its own for the field's response): 85 s on 16 vCPUs (AMD EPYC).", "pydefect, finite-size charge corrections, 10 runs: 2 to 3 s each on 4 vCPUs (AMD EPYC), summing to 23 s.", "Its runs, timed or not, include those on the perfect crystal, and any on an element, but not those behind its hull of competing phases."]}}